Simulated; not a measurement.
{"material": "amorphous Si₀.₈B₀.₂O₁.₉ on 4H-SiC", "family": "amorphous insulators on GaN and silicon carbide", "design": {"channel": "4H-SiC", "host": "Si", "guest": "B", "share": 0.2, "nitrogen": 0}, "what": "one periodic stack of amorphous Si₀.₈B₀.₂O₁.₉ and 4H-SiC(0001), with two interfaces", "formula": "B8C120H24O88Si152", "method": "Quenched from the melt with the learned potential PET-MAD, and partly relaxed in r²SCAN with the channel's inner planes held. The barriers use this stack's line-up, HSE06 edges for the channel, and dielectric-dependent PBE0 edges for the vibrating glass. The channel is two mirrored halves, whose backs are capped with hydrogen and face each other across a gap.", "check_against_measurements": {"summary": "Barriers for holes were compared with 18 photoemission values from three groups, mostly of simple oxides on GaN. A change of insulator within one group's values was 0.63 eV off, against 1.03 eV for predicting no change, but among the metal oxides alone it was hardly better than predicting no change. Barriers for electrons failed the same check (1.6 eV off, no better than no change), and oxynitrides, the interface's own dipole and the other properties are unchecked.", "properties": {"barrier for holes": {"bar": "missed, with an error in a change of 0.63 eV, where 0.5 was allowed and predicting no change gives 1.03", "least_change_taken_as_resolved": "0.65 eV"}}, "failed": {"barrier for electrons": "an error in a change of 1.63 eV, against a bar of 0.50 and 1.60 for predicting no change"}}, "known_limit": "Against 12 measured cases on GaN and SiC, ten of this method's conduction edges were within about 0.8 eV, as often high as low. MgO's was about 3 eV too low, and that of an oxide of Al and Ti 1.5 eV too high. So a change in the barrier for electrons between insulators was no better than predicting none.", "caveats": ["By our own rule, a cell is partly crystallised if its cations' strongest Bragg peak is over half a perfect crystal's. Glassy ones have 0.15 to 0.4 of it, and some lie between.", "The hybrid's gaps of these glasses can miss those of real films by about 2 eV either way. Silica's is 9.9 eV against a measured 8.9 (Afanas'ev and Stesmans, 2000), and MgO's barriers on GaN are 2.3 eV for holes and 0.1 for electrons, against a measured 1.2 and 2.8 (Supardan and colleagues, 2019)."], "against_photoemission": "This very pair wasn't compared. In the check's SiO₂ on 4H-SiC, the insulator's conduction edge over the channel's valence edge is 0.13 eV above one group's measured value, and the barrier for holes is 0.88 eV above one group's measured value. This design may miss by another amount.", "quench_ps": 13.8, "partly_crystallised": false, "strongest_bragg_peak_of_the_cations": 0.275, "barriers_ev": {"electrons": 2.769, "holes": 4.212}, "r2scan_gap_at_one_k_point_ev": 2.368, "largest_force_left_ev_angstrom": 0.116, "structure_from_learned_potential": {"lattice_angstrom": [[9.228, 5.328, 0.0], [-9.228, 5.328, 0.0], [0.0, 0.0, 46.629]], "sites_fractional": [["Si", 0.9949, 0.4996, 0.5863], ["Si", 0.1633, 0.8325, 0.5886], ["Si", 0.0001, 0.0016, 0.5879], ["Si", 0.1632, 0.3292, 0.5861], ["Si", 0.3205, 0.6562, 0.5873], ["Si", 0.3281, 0.1657, 0.5873], ["Si", 0.4957, 0.5011, 0.5873], ["Si", 0.6621, 0.8263, 0.5893], ["Si", 0.4943, 0.9977, 0.5871], ["Si", 0.6661, 0.3361, 0.5876], ["Si", 0.8309, 0.6652, 0.5858], ["Si", 0.827, 0.1647, 0.5899], ["C", 0.1616, 0.6667, 0.5737], ["C", 0.3288, 0.9989, 0.5743], ["C", 0.1635, 0.1643, 0.5725], ["C", 0.329, 0.4966, 0.5732], ["C", 0.4946, 0.8276, 0.5758], ["C", 0.4971, 0.333, 0.5752], ["C", 0.6639, 0.6652, 0.5737], ["C", 0.8286, 0.9976, 0.5764], ["C", 0.6632, 0.1661, 0.575], ["C", 0.8299, 0.4988, 0.5723], ["C", 0.9981, 0.8341, 0.5747], ["C", 0.995, 0.3307, 0.5751], ["Si", 0.1658, 0.667, 0.5335], ["Si", 0.3321, 0.9997, 0.5338], ["Si", 0.1662, 0.166, 0.533], ["Si", 0.3326, 0.4994, 0.5332], ["Si", 0.4991, 0.832, 0.5343], ["Si", 0.4996, 0.3334, 0.534], ["Si", 0.6662, 0.6666, 0.5335], ["Si", 0.8323, 0.9996, 0.5346], ["Si", 0.6665, 0.1669, 0.5341], ["Si", 0.8327, 0.4996, 0.5329], ["Si", 0.0002, 0.8339, 0.5339], ["Si", 0.9986, 0.3324, 0.534], ["C", 0.1667, 0.5, 0.5203], ["C", 0.3333, 0.8333, 0.5203], ["C", 0.1667, 1.0, 0.5203], ["C", 0.3333, 0.3333, 0.5203], ["C", 0.5, 0.6667, 0.5203], ["C", 0.5, 0.1667, 0.5203], ["C", 0.6667, 0.5, 0.5203], ["C", 0.8333, 0.8333, 0.5203], ["C", 0.6667, 1.0, 0.5203], ["C", 0.8333, 0.3333, 0.5203], ["C", 0.0, 0.6667, 0.5203], ["C", 0.0, 0.1667, 0.5203], ["Si", 0.1667, 0.5, 0.4797], ["Si", 0.3333, 0.8333, 0.4797], ["Si", 0.1667, 1.0, 0.4797], ["Si", 0.3333, 0.3333, 0.4797], ["Si", 0.5, 0.6667, 0.4797], ["Si", 0.5, 0.1667, 0.4797], ["Si", 0.6667, 0.5, 0.4797], ["Si", 0.8333, 0.8333, 0.4797], ["Si", 0.6667, 1.0, 0.4797], ["Si", 0.8333, 0.3333, 0.4797], ["Si", 0.0, 0.6667, 0.4797], ["Si", 0.0, 0.1667, 0.4797], ["C", 0.1667, 0.6667, 0.4662], ["C", 0.3333, 0.0, 0.4662], ["C", 0.1667, 0.1667, 0.4662], ["C", 0.3333, 0.5, 0.4662], ["C", 0.5, 0.8333, 0.4662], ["C", 0.5, 0.3333, 0.4662], ["C", 0.6667, 0.6667, 0.4662], ["C", 0.8333, 0.0, 0.4662], ["C", 0.6667, 0.1667, 0.4662], ["C", 0.8333, 0.5, 0.4662], ["C", 0.0, 0.8333, 0.4662], ["C", 0.0, 0.3333, 0.4662], ["Si", 0.1667, 0.6667, 0.4257], ["Si", 0.3333, 0.0, 0.4257], ["Si", 0.1667, 0.1667, 0.4257], ["Si", 0.3333, 0.5, 0.4257], ["Si", 0.5, 0.8333, 0.4257], ["Si", 0.5, 0.3333, 0.4257], ["Si", 0.6667, 0.6667, 0.4257], ["Si", 0.8333, 0.0, 0.4257], ["Si", 0.6667, 0.1667, 0.4257], ["Si", 0.8333, 0.5, 0.4257], ["Si", 0.0, 0.8333, 0.4257], ["Si", 0.0, 0.3333, 0.4257], ["C", 1.0, 0.5, 0.4123], ["C", 0.1667, 0.8333, 0.4123], ["C", 0.0, 0.0, 0.4123], ["C", 0.1667, 0.3333, 0.4123], ["C", 0.3333, 0.6667, 0.4123], ["C", 0.3333, 0.1667, 0.4123], ["C", 0.5, 0.5, 0.4123], ["C", 0.6667, 0.8333, 0.4123], ["C", 0.5, 1.0, 0.4123], ["C", 0.6667, 0.3333, 0.4123], ["C", 0.8333, 0.6667, 0.4123], ["C", 0.8333, 0.1667, 0.4123], ["Si", 1.0, 0.5, 0.3717], ["Si", 0.1667, 0.8333, 0.3717], ["Si", 0.0, 0.0, 0.3717], ["Si", 0.1667, 0.3333, 0.3717], ["Si", 0.3333, 0.6667, 0.3717], ["Si", 0.3333, 0.1667, 0.3717], ["Si", 0.5, 0.5, 0.3717], ["Si", 0.6667, 0.8333, 0.3717], ["Si", 0.5, 1.0, 0.3717], ["Si", 0.6667, 0.3333, 0.3717], ["Si", 0.8333, 0.6667, 0.3717], ["Si", 0.8333, 0.1667, 0.3717], ["C", 0.1667, 0.6667, 0.3582], ["C", 0.3333, 0.0, 0.3582], ["C", 0.1667, 0.1667, 0.3582], ["C", 0.3333, 0.5, 0.3582], ["C", 0.5, 0.8333, 0.3582], ["C", 0.5, 0.3333, 0.3582], ["C", 0.6667, 0.6667, 0.3582], ["C", 0.8333, 0.0, 0.3582], ["C", 0.6667, 0.1667, 0.3582], ["C", 0.8333, 0.5, 0.3582], ["C", 0.0, 0.8333, 0.3582], ["C", 0.0, 0.3333, 0.3582], ["H", 0.1667, 0.6667, 0.3352], ["H", 0.3333, 0.0, 0.3352], ["H", 0.1667, 0.1667, 0.3352], ["H", 0.3333, 0.5, 0.3352], ["H", 0.5, 0.8333, 0.3352], ["H", 0.5, 0.3333, 0.3352], ["H", 0.6667, 0.6667, 0.3352], ["H", 0.8333, 0.0, 0.3352], ["H", 0.6667, 0.1667, 0.3352], ["H", 0.8333, 0.5, 0.3352], ["H", 0.0, 0.8333, 0.3352], ["H", 0.0, 0.3333, 0.3352], ["Si", 0.0005, 0.4995, 0.0006], ["Si", 0.1703, 0.8317, 0.9992], ["Si", 0.0016, 0.004, 0.0008], ["Si", 0.1664, 0.3366, 0.0019], ["Si", 0.331, 0.6663, 0.9996], ["Si", 0.3305, 0.1659, 0.0], ["Si", 0.501, 0.5002, 0.9997], ["Si", 0.6692, 0.8367, 1.0], ["Si", 0.5059, 0.0067, 0.9984], ["Si", 0.668, 0.3421, 0.9984], ["Si", 0.8377, 0.6774, 0.9989], ["Si", 0.8382, 0.1724, 0.9999], ["C", 0.1664, 0.6662, 0.014], ["C", 0.3359, 0.0008, 0.0125], ["C", 0.1671, 0.1693, 0.0139], ["C", 0.3363, 0.503, 0.0132], ["C", 0.5008, 0.836, 0.0119], ["C", 0.4991, 0.3332, 0.0133], ["C", 0.6676, 0.6687, 0.0132], ["C", 0.8339, 0.0036, 0.0139], ["C", 0.6704, 0.174, 0.012], ["C", 0.8354, 0.5069, 0.0121], ["C", 0.0059, 0.8378, 0.0132], ["C", 0.0002, 0.3355, 0.0154], ["Si", 0.1664, 0.6664, 0.0541], ["Si", 0.3339, 1.0, 0.0535], ["Si", 0.1665, 0.1668, 0.0543], ["Si", 0.3341, 0.5009, 0.0539], ["Si", 0.5001, 0.8339, 0.0534], ["Si", 0.5, 0.3331, 0.0538], ["Si", 0.6669, 0.6669, 0.0538], ["Si", 0.8334, 0.0008, 0.0541], ["Si", 0.6673, 0.1683, 0.0533], ["Si", 0.8335, 0.5014, 0.0534], ["Si", 0.0011, 0.8337, 0.0538], ["Si", 0.9997, 0.3335, 0.0548], ["C", 0.1667, 0.5, 0.0674], ["C", 0.3333, 0.8333, 0.0674], ["C", 0.1667, 1.0, 0.0674], ["C", 0.3333, 0.3333, 0.0674], ["C", 0.5, 0.6667, 0.0674], ["C", 0.5, 0.1667, 0.0674], ["C", 0.6667, 0.5, 0.0674], ["C", 0.8333, 0.8333, 0.0674], ["C", 0.6667, 1.0, 0.0674], ["C", 0.8333, 0.3333, 0.0674], ["C", 0.0, 0.6667, 0.0674], ["C", 0.0, 0.1667, 0.0674], ["Si", 0.1667, 0.5, 0.108], ["Si", 0.3333, 0.8333, 0.108], ["Si", 0.1667, 1.0, 0.108], ["Si", 0.3333, 0.3333, 0.108], ["Si", 0.5, 0.6667, 0.108], ["Si", 0.5, 0.1667, 0.108], ["Si", 0.6667, 0.5, 0.108], ["Si", 0.8333, 0.8333, 0.108], ["Si", 0.6667, 1.0, 0.108], ["Si", 0.8333, 0.3333, 0.108], ["Si", 0.0, 0.6667, 0.108], ["Si", 0.0, 0.1667, 0.108], ["C", 0.1667, 0.6667, 0.1215], ["C", 0.3333, 0.0, 0.1215], ["C", 0.1667, 0.1667, 0.1215], ["C", 0.3333, 0.5, 0.1215], ["C", 0.5, 0.8333, 0.1215], ["C", 0.5, 0.3333, 0.1215], ["C", 0.6667, 0.6667, 0.1215], ["C", 0.8333, 0.0, 0.1215], ["C", 0.6667, 0.1667, 0.1215], ["C", 0.8333, 0.5, 0.1215], ["C", 0.0, 0.8333, 0.1215], ["C", 0.0, 0.3333, 0.1215], ["Si", 0.1667, 0.6667, 0.162], ["Si", 0.3333, 0.0, 0.162], ["Si", 0.1667, 0.1667, 0.162], ["Si", 0.3333, 0.5, 0.162], ["Si", 0.5, 0.8333, 0.162], ["Si", 0.5, 0.3333, 0.162], ["Si", 0.6667, 0.6667, 0.162], ["Si", 0.8333, 0.0, 0.162], ["Si", 0.6667, 0.1667, 0.162], ["Si", 0.8333, 0.5, 0.162], ["Si", 0.0, 0.8333, 0.162], ["Si", 0.0, 0.3333, 0.162], ["C", 1.0, 0.5, 0.1754], ["C", 0.1667, 0.8333, 0.1754], ["C", 0.0, 0.0, 0.1754], ["C", 0.1667, 0.3333, 0.1754], ["C", 0.3333, 0.6667, 0.1754], ["C", 0.3333, 0.1667, 0.1754], ["C", 0.5, 0.5, 0.1754], ["C", 0.6667, 0.8333, 0.1754], ["C", 0.5, 1.0, 0.1754], ["C", 0.6667, 0.3333, 0.1754], ["C", 0.8333, 0.6667, 0.1754], ["C", 0.8333, 0.1667, 0.1754], ["Si", 1.0, 0.5, 0.216], ["Si", 0.1667, 0.8333, 0.216], ["Si", 0.0, 0.0, 0.216], ["Si", 0.1667, 0.3333, 0.216], ["Si", 0.3333, 0.6667, 0.216], ["Si", 0.3333, 0.1667, 0.216], ["Si", 0.5, 0.5, 0.216], ["Si", 0.6667, 0.8333, 0.216], ["Si", 0.5, 1.0, 0.216], ["Si", 0.6667, 0.3333, 0.216], ["Si", 0.8333, 0.6667, 0.216], ["Si", 0.8333, 0.1667, 0.216], ["C", 0.1667, 0.6667, 0.2295], ["C", 0.3333, 0.0, 0.2295], ["C", 0.1667, 0.1667, 0.2295], ["C", 0.3333, 0.5, 0.2295], ["C", 0.5, 0.8333, 0.2295], ["C", 0.5, 0.3333, 0.2295], ["C", 0.6667, 0.6667, 0.2295], ["C", 0.8333, 0.0, 0.2295], ["C", 0.6667, 0.1667, 0.2295], ["C", 0.8333, 0.5, 0.2295], ["C", 0.0, 0.8333, 0.2295], ["C", 0.0, 0.3333, 0.2295], ["H", 0.1667, 0.6667, 0.2525], ["H", 0.3333, 0.0, 0.2525], ["H", 0.1667, 0.1667, 0.2525], ["H", 0.3333, 0.5, 0.2525], ["H", 0.5, 0.8333, 0.2525], ["H", 0.5, 0.3333, 0.2525], ["H", 0.6667, 0.6667, 0.2525], ["H", 0.8333, 0.0, 0.2525], ["H", 0.6667, 0.1667, 0.2525], ["H", 0.8333, 0.5, 0.2525], ["H", 0.0, 0.8333, 0.2525], ["H", 0.0, 0.3333, 0.2525], ["O", 0.8544, 0.0152, 0.8653], ["Si", 0.2716, 0.6023, 0.6557], ["O", 0.7512, 0.5513, 0.7662], ["O", 0.3818, 0.3998, 0.8488], ["O", 0.3633, 0.0833, 0.768], ["O", 0.4729, 0.2947, 0.9232], ["O", 0.5572, 0.9177, 0.8646], ["Si", 0.6808, 0.3385, 0.8508], ["Si", 0.0104, 0.3394, 0.9527], ["O", 0.1504, 0.3411, 0.9674], ["Si", 0.2259, 0.9831, 0.8802], ["O", 0.5028, 0.4893, 0.9646], ["Si", 0.2521, 0.7415, 0.9435], ["O", 0.7314, 0.932, 0.7124], ["Si", 0.7442, 0.9343, 0.7474], ["O", 0.1404, 0.2643, 0.7732], ["Si", 0.3068, 0.1745, 0.9313], ["O", 0.3133, 0.2183, 0.8034], ["Si", 0.132, 0.1432, 0.7949], ["Si", 0.5581, 0.4936, 0.6965], ["Si", 0.1665, 0.3355, 0.9014], ["O", 0.7813, 0.8119, 0.7586], ["O", 0.1955, 0.6893, 0.6671], ["Si", 0.9761, 0.1617, 0.8495], ["O", 0.6178, 0.3786, 0.6962], ["Si", 0.7596, 0.6675, 0.7431], ["O", 0.4841, 0.9975, 0.6213], ["O", 0.9709, 0.9763, 0.7052], ["O", 0.8461, 0.8938, 0.9181], ["O", 0.3933, 0.8608, 0.9265], ["O", 0.6855, 0.206, 0.8664], ["O", 0.6672, 0.37, 0.9636], ["B", 0.4116, 0.2115, 0.7814], ["O", 0.0998, 0.2503, 0.8722], ["O", 0.5321, 0.2717, 0.8316], ["O", 0.0628, 0.5297, 0.865], ["B", 0.4811, 0.9931, 0.6505], ["O", 0.0947, 0.5508, 0.8088], ["Si", 0.5615, 0.6558, 0.6447], ["O", 0.1481, 0.6405, 0.9183], ["O", 0.3087, 0.1685, 0.6224], ["O", 0.1075, 0.2798, 0.7178], ["O", 0.32, 0.7861, 0.8302], ["O", 0.0474, 0.9426, 0.8793], ["O", 0.856, 0.5312, 0.668], ["O", 0.2103, 0.2436, 0.9216], ["O", 0.1765, 0.8043, 0.7836], ["O", 0.9851, 0.9937, 0.9659], ["Si", 0.472, 0.7975, 0.8408], ["Si", 0.8407, 0.8581, 0.9513], ["B", 0.3763, 0.5086, 0.8642], ["O", 0.8318, 0.6505, 0.6209], ["O", 0.0403, 0.3492, 0.9187], ["O", 0.1795, 0.8135, 0.9642], ["Si", 0.0269, 0.8616, 0.7089], ["O", 0.6562, 0.8007, 0.6246], ["B", 0.5114, 0.9847, 0.9354], ["O", 0.1765, 0.1943, 0.6694], ["O", 0.6903, 0.3649, 0.6226], ["O", 0.9164, 0.6159, 0.8957], ["O", 0.5998, 0.0109, 0.6643], ["O", 0.1629, 0.3095, 0.6208], ["O", 0.7697, 0.7327, 0.8741], ["O", 0.162, 0.8315, 0.6236], ["O", 0.663, 0.4487, 0.8716], ["Si", 0.2334, 0.709, 0.8011], ["O", 0.8642, 0.1956, 0.9647], ["O", 0.5668, 0.8394, 0.8108], ["Si", 0.376, 0.253, 0.8395], ["O", 0.3594, 0.9682, 0.6646], ["O", 0.4396, 0.6403, 0.8515], ["O", 0.8147, 0.1619, 0.625], ["O", 0.869, 0.0694, 0.6725], ["B", 0.8627, 0.3789, 0.7462], ["O", 0.9788, 0.3697, 0.755], ["Si", 0.5594, 0.0544, 0.8811], ["O", 0.6327, 0.6041, 0.6693], ["Si", 0.1666, 0.1717, 0.6354], ["O", 0.0922, 0.9956, 0.7786], ["O", 0.6762, 0.5608, 0.921], ["O", 0.1868, 0.4465, 0.6713], ["Si", 0.5831, 0.43, 0.943], ["O", 0.1766, 0.8102, 0.8749], ["O", 0.1593, 0.911, 0.7317], ["B", 0.8562, 0.9906, 0.6965], ["O", 0.279, 0.6162, 0.6208], ["O", 0.3601, 0.7159, 0.7797], ["O", 0.6094, 0.5901, 0.7253], ["O", 0.3123, 0.6605, 0.9647], ["O", 0.8808, 0.0952, 0.7536], ["O", 0.6923, 0.8457, 0.9649], ["Si", 0.9865, 0.4514, 0.8351], ["O", 0.9477, 0.2831, 0.8343], ["Si", 0.2127, 0.3325, 0.6898], ["Si", 0.1977, 0.8361, 0.6578], ["O", 0.5893, 0.8929, 0.761], ["O", 0.4434, 0.678, 0.6626], ["O", 0.2468, 0.0245, 0.9151], ["O", 0.0357, 0.1104, 0.8223], ["O", 0.8257, 0.4339, 0.8314], ["O", 0.7873, 0.2681, 0.6757], ["O", 0.5287, 0.3383, 0.7753], ["O", 0.3109, 0.1543, 0.9656], ["Si", 0.7679, 0.1275, 0.6588], ["O", 0.8923, 0.7114, 0.7207], ["O", 0.2567, 0.1122, 0.8546], ["O", 0.0006, 0.4783, 0.9655], ["O", 0.3836, 0.4069, 0.697], ["O", 0.0251, 0.0248, 0.6229], ["O", 0.5266, 0.0248, 0.9638], ["Si", 0.0788, 0.6532, 0.8882], ["O", 0.9753, 0.5034, 0.6212], ["O", 0.7393, 0.3254, 0.7628], ["O", 0.3083, 0.4849, 0.8902], ["O", 0.8422, 0.7129, 0.9642], ["O", 0.0809, 0.8491, 0.6772], ["O", 0.8687, 0.4373, 0.72], ["B", 0.6727, 0.4037, 0.7682], ["Si", 0.8372, 0.5118, 0.6342], ["Si", 0.0266, 0.2514, 0.7487], ["O", 0.4076, 0.0415, 0.8762], ["Si", 0.8847, 0.9, 0.8839], ["O", 0.6083, 0.0682, 0.9149], ["Si", 0.7781, 0.3992, 0.6907], ["Si", 0.1974, 0.9411, 0.7654], ["O", 0.4922, 0.52, 0.622], ["Si", 0.7577, 0.5925, 0.8904], ["B", 0.5061, 0.8145, 0.7841]]}, "structure_after_r2scan": {"lattice_angstrom": [[9.228, 5.328, 0.0], [-9.228, 5.328, 0.0], [0.0, 0.0, 46.629]], "sites_fractional": [["Si", 0.9971, 0.4982, 0.5864], ["Si", 0.1655, 0.8306, 0.5887], ["Si", 0.0012, 0.9996, 0.5879], ["Si", 0.1647, 0.328, 0.5863], ["Si", 0.3231, 0.6555, 0.5875], ["Si", 0.3299, 0.164, 0.5871], ["Si", 0.4972, 0.4991, 0.5873], ["Si", 0.6638, 0.8245, 0.5895], ["Si", 0.4964, 0.9974, 0.5874], ["Si", 0.6678, 0.3345, 0.5877], ["Si", 0.8324, 0.6635, 0.5863], ["Si", 0.8287, 0.1626, 0.5898], ["C", 0.1638, 0.6652, 0.5739], ["C", 0.3306, 0.9974, 0.5744], ["C", 0.1646, 0.1631, 0.5725], ["C", 0.3305, 0.4954, 0.5734], ["C", 0.4963, 0.8273, 0.5763], ["C", 0.4988, 0.3317, 0.5753], ["C", 0.6655, 0.6636, 0.5739], ["C", 0.8298, 0.9958, 0.5764], ["C", 0.665, 0.165, 0.5751], ["C", 0.8317, 0.4978, 0.5725], ["C", 0.9996, 0.8323, 0.575], ["C", 0.9965, 0.3293, 0.5752], ["Si", 0.1661, 0.6668, 0.5336], ["Si", 0.3323, 0.9993, 0.5338], ["Si", 0.1663, 0.1658, 0.5331], ["Si", 0.3328, 0.4991, 0.5334], ["Si", 0.4994, 0.8319, 0.5345], ["Si", 0.4999, 0.3331, 0.534], ["Si", 0.6664, 0.6663, 0.5336], ["Si", 0.8325, 0.9991, 0.5346], ["Si", 0.6668, 0.1668, 0.5341], ["Si", 0.8329, 0.4995, 0.533], ["Si", 0.0004, 0.8334, 0.534], ["Si", 0.9989, 0.3322, 0.534], ["C", 0.1667, 0.5, 0.5203], ["C", 0.3333, 0.8333, 0.5203], ["C", 0.1667, 1.0, 0.5203], ["C", 0.3333, 0.3333, 0.5203], ["C", 0.5, 0.6667, 0.5203], ["C", 0.5, 0.1667, 0.5203], ["C", 0.6667, 0.5, 0.5203], ["C", 0.8333, 0.8333, 0.5203], ["C", 0.6667, 1.0, 0.5203], ["C", 0.8333, 0.3333, 0.5203], ["C", 0.0, 0.6667, 0.5203], ["C", 0.0, 0.1667, 0.5203], ["Si", 0.1667, 0.5, 0.4797], ["Si", 0.3333, 0.8333, 0.4797], ["Si", 0.1667, 1.0, 0.4797], ["Si", 0.3333, 0.3333, 0.4797], ["Si", 0.5, 0.6667, 0.4797], ["Si", 0.5, 0.1667, 0.4797], ["Si", 0.6667, 0.5, 0.4797], ["Si", 0.8333, 0.8333, 0.4797], ["Si", 0.6667, 1.0, 0.4797], ["Si", 0.8333, 0.3333, 0.4797], ["Si", 0.0, 0.6667, 0.4797], ["Si", 0.0, 0.1667, 0.4797], ["C", 0.1667, 0.6667, 0.4662], ["C", 0.3333, 0.0, 0.4662], ["C", 0.1667, 0.1667, 0.4662], ["C", 0.3333, 0.5, 0.4662], ["C", 0.5, 0.8333, 0.4662], ["C", 0.5, 0.3333, 0.4662], ["C", 0.6667, 0.6667, 0.4662], ["C", 0.8333, 0.0, 0.4662], ["C", 0.6667, 0.1667, 0.4662], ["C", 0.8333, 0.5, 0.4662], ["C", 0.0, 0.8333, 0.4662], ["C", 0.0, 0.3333, 0.4662], ["Si", 0.1667, 0.6667, 0.4257], ["Si", 0.3333, 0.0, 0.4257], ["Si", 0.1667, 0.1667, 0.4257], ["Si", 0.3333, 0.5, 0.4257], ["Si", 0.5, 0.8333, 0.4257], ["Si", 0.5, 0.3333, 0.4257], ["Si", 0.6667, 0.6667, 0.4257], ["Si", 0.8333, 0.0, 0.4257], ["Si", 0.6667, 0.1667, 0.4257], ["Si", 0.8333, 0.5, 0.4257], ["Si", 0.0, 0.8333, 0.4257], ["Si", 0.0, 0.3333, 0.4257], ["C", 1.0, 0.5, 0.4123], ["C", 0.1667, 0.8333, 0.4123], ["C", 0.0, 0.0, 0.4123], ["C", 0.1667, 0.3333, 0.4123], ["C", 0.3333, 0.6667, 0.4123], ["C", 0.3333, 0.1667, 0.4123], ["C", 0.5, 0.5, 0.4123], ["C", 0.6667, 0.8333, 0.4123], ["C", 0.5, 1.0, 0.4123], ["C", 0.6667, 0.3333, 0.4123], ["C", 0.8333, 0.6667, 0.4123], ["C", 0.8333, 0.1667, 0.4123], ["Si", 1.0, 0.5, 0.3717], ["Si", 0.1667, 0.8333, 0.3717], ["Si", 0.0, 0.0, 0.3717], ["Si", 0.1667, 0.3333, 0.3717], ["Si", 0.3333, 0.6667, 0.3717], ["Si", 0.3333, 0.1667, 0.3717], ["Si", 0.5, 0.5, 0.3717], ["Si", 0.6667, 0.8333, 0.3717], ["Si", 0.5, 1.0, 0.3717], ["Si", 0.6667, 0.3333, 0.3717], ["Si", 0.8333, 0.6667, 0.3717], ["Si", 0.8333, 0.1667, 0.3717], ["C", 0.1667, 0.6667, 0.3582], ["C", 0.3333, 0.0, 0.3582], ["C", 0.1667, 0.1667, 0.3582], ["C", 0.3333, 0.5, 0.3582], ["C", 0.5, 0.8333, 0.3582], ["C", 0.5, 0.3333, 0.3582], ["C", 0.6667, 0.6667, 0.3582], ["C", 0.8333, 0.0, 0.3582], ["C", 0.6667, 0.1667, 0.3582], ["C", 0.8333, 0.5, 0.3582], ["C", 0.0, 0.8333, 0.3582], ["C", 0.0, 0.3333, 0.3582], ["H", 0.1667, 0.6667, 0.3352], ["H", 0.3333, 0.0, 0.3352], ["H", 0.1667, 0.1667, 0.3352], ["H", 0.3333, 0.5, 0.3352], ["H", 0.5, 0.8333, 0.3352], ["H", 0.5, 0.3333, 0.3352], ["H", 0.6667, 0.6667, 0.3352], ["H", 0.8333, 0.0, 0.3352], ["H", 0.6667, 0.1667, 0.3352], ["H", 0.8333, 0.5, 0.3352], ["H", 0.0, 0.8333, 0.3352], ["H", 0.0, 0.3333, 0.3352], ["Si", 0.0013, 0.4993, 0.0008], ["Si", 0.1713, 0.8315, 0.9993], ["Si", 0.0026, 0.0036, 0.001], ["Si", 0.1676, 0.3364, 0.0021], ["Si", 0.3325, 0.6664, 0.0], ["Si", 0.3318, 0.1657, 0.0003], ["Si", 0.5021, 0.4999, 0.9998], ["Si", 0.6703, 0.8364, 0.9999], ["Si", 0.5068, 0.0062, 0.9988], ["Si", 0.6688, 0.3412, 0.9989], ["Si", 0.8385, 0.6767, 0.9993], ["Si", 0.8391, 0.172, 0.0001], ["C", 0.1672, 0.6659, 0.014], ["C", 0.3368, 0.0006, 0.0126], ["C", 0.1681, 0.1691, 0.0139], ["C", 0.3375, 0.5028, 0.0132], ["C", 0.5021, 0.8358, 0.0121], ["C", 0.4999, 0.3329, 0.0134], ["C", 0.6681, 0.6683, 0.0133], ["C", 0.8348, 0.0033, 0.0139], ["C", 0.6712, 0.1735, 0.0122], ["C", 0.8364, 0.5065, 0.0122], ["C", 0.0069, 0.8375, 0.0133], ["C", 0.0012, 0.3353, 0.0155], ["Si", 0.1664, 0.6663, 0.0541], ["Si", 0.334, 0.9998, 0.0535], ["Si", 0.1665, 0.1667, 0.0542], ["Si", 0.3343, 0.5007, 0.0539], ["Si", 0.5004, 0.8338, 0.0534], ["Si", 0.4999, 0.3329, 0.0538], ["Si", 0.6668, 0.6667, 0.0537], ["Si", 0.8334, 0.0008, 0.054], ["Si", 0.6675, 0.1682, 0.0534], ["Si", 0.8338, 0.5014, 0.0534], ["Si", 0.0014, 0.8337, 0.0538], ["Si", 0.9998, 0.3334, 0.0548], ["C", 0.1667, 0.5, 0.0674], ["C", 0.3333, 0.8333, 0.0674], ["C", 0.1667, 1.0, 0.0674], ["C", 0.3333, 0.3333, 0.0674], ["C", 0.5, 0.6667, 0.0674], ["C", 0.5, 0.1667, 0.0674], ["C", 0.6667, 0.5, 0.0674], ["C", 0.8333, 0.8333, 0.0674], ["C", 0.6667, 1.0, 0.0674], ["C", 0.8333, 0.3333, 0.0674], ["C", 0.0, 0.6667, 0.0674], ["C", 0.0, 0.1667, 0.0674], ["Si", 0.1667, 0.5, 0.108], ["Si", 0.3333, 0.8333, 0.108], ["Si", 0.1667, 1.0, 0.108], ["Si", 0.3333, 0.3333, 0.108], ["Si", 0.5, 0.6667, 0.108], ["Si", 0.5, 0.1667, 0.108], ["Si", 0.6667, 0.5, 0.108], ["Si", 0.8333, 0.8333, 0.108], ["Si", 0.6667, 1.0, 0.108], ["Si", 0.8333, 0.3333, 0.108], ["Si", 0.0, 0.6667, 0.108], ["Si", 0.0, 0.1667, 0.108], ["C", 0.1667, 0.6667, 0.1215], ["C", 0.3333, 0.0, 0.1215], ["C", 0.1667, 0.1667, 0.1215], ["C", 0.3333, 0.5, 0.1215], ["C", 0.5, 0.8333, 0.1215], ["C", 0.5, 0.3333, 0.1215], ["C", 0.6667, 0.6667, 0.1215], ["C", 0.8333, 0.0, 0.1215], ["C", 0.6667, 0.1667, 0.1215], ["C", 0.8333, 0.5, 0.1215], ["C", 0.0, 0.8333, 0.1215], ["C", 0.0, 0.3333, 0.1215], ["Si", 0.1667, 0.6667, 0.162], ["Si", 0.3333, 0.0, 0.162], ["Si", 0.1667, 0.1667, 0.162], ["Si", 0.3333, 0.5, 0.162], ["Si", 0.5, 0.8333, 0.162], ["Si", 0.5, 0.3333, 0.162], ["Si", 0.6667, 0.6667, 0.162], ["Si", 0.8333, 0.0, 0.162], ["Si", 0.6667, 0.1667, 0.162], ["Si", 0.8333, 0.5, 0.162], ["Si", 0.0, 0.8333, 0.162], ["Si", 0.0, 0.3333, 0.162], ["C", 1.0, 0.5, 0.1754], ["C", 0.1667, 0.8333, 0.1754], ["C", 0.0, 0.0, 0.1754], ["C", 0.1667, 0.3333, 0.1754], ["C", 0.3333, 0.6667, 0.1754], ["C", 0.3333, 0.1667, 0.1754], ["C", 0.5, 0.5, 0.1754], ["C", 0.6667, 0.8333, 0.1754], ["C", 0.5, 1.0, 0.1754], ["C", 0.6667, 0.3333, 0.1754], ["C", 0.8333, 0.6667, 0.1754], ["C", 0.8333, 0.1667, 0.1754], ["Si", 1.0, 0.5, 0.216], ["Si", 0.1667, 0.8333, 0.216], ["Si", 0.0, 0.0, 0.216], ["Si", 0.1667, 0.3333, 0.216], ["Si", 0.3333, 0.6667, 0.216], ["Si", 0.3333, 0.1667, 0.216], ["Si", 0.5, 0.5, 0.216], ["Si", 0.6667, 0.8333, 0.216], ["Si", 0.5, 1.0, 0.216], ["Si", 0.6667, 0.3333, 0.216], ["Si", 0.8333, 0.6667, 0.216], ["Si", 0.8333, 0.1667, 0.216], ["C", 0.1667, 0.6667, 0.2295], ["C", 0.3333, 0.0, 0.2295], ["C", 0.1667, 0.1667, 0.2295], ["C", 0.3333, 0.5, 0.2295], ["C", 0.5, 0.8333, 0.2295], ["C", 0.5, 0.3333, 0.2295], ["C", 0.6667, 0.6667, 0.2295], ["C", 0.8333, 0.0, 0.2295], ["C", 0.6667, 0.1667, 0.2295], ["C", 0.8333, 0.5, 0.2295], ["C", 0.0, 0.8333, 0.2295], ["C", 0.0, 0.3333, 0.2295], ["H", 0.1667, 0.6667, 0.2525], ["H", 0.3333, 0.0, 0.2525], ["H", 0.1667, 0.1667, 0.2525], ["H", 0.3333, 0.5, 0.2525], ["H", 0.5, 0.8333, 0.2525], ["H", 0.5, 0.3333, 0.2525], ["H", 0.6667, 0.6667, 0.2525], ["H", 0.8333, 0.0, 0.2525], ["H", 0.6667, 0.1667, 0.2525], ["H", 0.8333, 0.5, 0.2525], ["H", 0.0, 0.8333, 0.2525], ["H", 0.0, 0.3333, 0.2525], ["O", 0.86, 0.0097, 0.8648], ["Si", 0.2799, 0.5989, 0.6559], ["O", 0.7619, 0.5465, 0.7676], ["O", 0.3873, 0.3986, 0.8481], ["O", 0.3716, 0.0784, 0.7686], ["O", 0.4755, 0.2949, 0.9233], ["O", 0.563, 0.9153, 0.8652], ["Si", 0.6906, 0.3354, 0.8514], ["Si", 0.0115, 0.3389, 0.9529], ["O", 0.1513, 0.3414, 0.9676], ["Si", 0.2337, 0.9822, 0.8806], ["O", 0.5055, 0.4887, 0.9647], ["Si", 0.2569, 0.7427, 0.9439], ["O", 0.7331, 0.9172, 0.7122], ["Si", 0.7513, 0.9239, 0.7471], ["O", 0.1474, 0.2512, 0.7725], ["Si", 0.3106, 0.1737, 0.9318], ["O", 0.3234, 0.2139, 0.8037], ["Si", 0.1415, 0.1359, 0.7953], ["Si", 0.5666, 0.485, 0.6962], ["Si", 0.169, 0.3314, 0.9021], ["O", 0.7913, 0.8041, 0.7584], ["O", 0.2033, 0.6851, 0.6677], ["Si", 0.9837, 0.1576, 0.8498], ["O", 0.6235, 0.3677, 0.6951], ["Si", 0.7702, 0.6587, 0.7434], ["O", 0.4915, 0.0042, 0.6217], ["O", 0.9731, 0.9659, 0.7051], ["O", 0.8517, 0.8903, 0.918], ["O", 0.3979, 0.8626, 0.9269], ["O", 0.6953, 0.2033, 0.867], ["O", 0.6685, 0.3685, 0.964], ["B", 0.421, 0.2067, 0.7819], ["O", 0.1035, 0.2423, 0.8733], ["O", 0.5409, 0.2694, 0.8327], ["O", 0.0687, 0.5285, 0.8654], ["B", 0.4864, 0.9938, 0.6507], ["O", 0.1051, 0.5481, 0.8094], ["Si", 0.5682, 0.6513, 0.6448], ["O", 0.1562, 0.6404, 0.9185], ["O", 0.311, 0.1656, 0.6222], ["O", 0.1178, 0.2719, 0.7176], ["O", 0.3303, 0.7898, 0.8295], ["O", 0.0537, 0.9389, 0.8791], ["O", 0.8624, 0.5249, 0.6683], ["O", 0.2119, 0.2414, 0.923], ["O", 0.1885, 0.7959, 0.7817], ["O", 0.9863, 0.9933, 0.966], ["Si", 0.4784, 0.7958, 0.8412], ["Si", 0.843, 0.8572, 0.9514], ["B", 0.3788, 0.5042, 0.8642], ["O", 0.8339, 0.6473, 0.6214], ["O", 0.0429, 0.3476, 0.9188], ["O", 0.1819, 0.8128, 0.9643], ["Si", 0.0337, 0.8553, 0.7089], ["O", 0.6603, 0.7974, 0.6249], ["B", 0.5172, 0.9845, 0.936], ["O", 0.1812, 0.1886, 0.6691], ["O", 0.6939, 0.362, 0.6229], ["O", 0.9261, 0.618, 0.8968], ["O", 0.6048, 0.0119, 0.6648], ["O", 0.1652, 0.3071, 0.6211], ["O", 0.7763, 0.7286, 0.8742], ["O", 0.1666, 0.8277, 0.6238], ["O", 0.6751, 0.4458, 0.8723], ["Si", 0.2437, 0.7045, 0.8009], ["O", 0.8658, 0.1954, 0.965], ["O", 0.5769, 0.8352, 0.8117], ["Si", 0.3852, 0.2522, 0.8399], ["O", 0.3634, 0.9632, 0.665], ["O", 0.4396, 0.6377, 0.8524], ["O", 0.8192, 0.1579, 0.625], ["O", 0.8692, 0.057, 0.6722], ["B", 0.8711, 0.3707, 0.7469], ["O", 0.9894, 0.3618, 0.7545], ["Si", 0.5675, 0.0525, 0.8818], ["O", 0.6392, 0.5991, 0.6696], ["Si", 0.1691, 0.1683, 0.6351], ["O", 0.1011, 0.9846, 0.7808], ["O", 0.6829, 0.5582, 0.9213], ["O", 0.1974, 0.4439, 0.6721], ["Si", 0.5862, 0.429, 0.9433], ["O", 0.186, 0.8098, 0.8748], ["O", 0.167, 0.9147, 0.7317], ["B", 0.8575, 0.9781, 0.696], ["O", 0.2867, 0.6172, 0.6213], ["O", 0.3712, 0.705, 0.7808], ["O", 0.6206, 0.5775, 0.7255], ["O", 0.3164, 0.662, 0.9651], ["O", 0.8868, 0.0867, 0.7524], ["O", 0.6949, 0.8457, 0.9649], ["Si", 0.9953, 0.4488, 0.8354], ["O", 0.9594, 0.2816, 0.8347], ["Si", 0.2221, 0.3271, 0.6897], ["Si", 0.2031, 0.83, 0.6577], ["O", 0.5997, 0.8837, 0.7618], ["O", 0.4509, 0.6727, 0.6633], ["O", 0.2507, 0.0241, 0.9153], ["O", 0.0484, 0.1105, 0.8229], ["O", 0.8338, 0.4288, 0.8315], ["O", 0.8037, 0.2642, 0.6763], ["O", 0.5407, 0.3321, 0.7764], ["O", 0.3146, 0.1527, 0.9659], ["Si", 0.7741, 0.1221, 0.6585], ["O", 0.9047, 0.7035, 0.7215], ["O", 0.2661, 0.112, 0.8553], ["O", 0.0016, 0.4775, 0.9656], ["O", 0.392, 0.398, 0.6976], ["O", 0.0269, 0.0219, 0.623], ["O", 0.5298, 0.0241, 0.9642], ["Si", 0.0872, 0.6532, 0.8885], ["O", 0.9794, 0.5022, 0.6213], ["O", 0.7542, 0.3222, 0.7651], ["O", 0.3119, 0.4778, 0.8904], ["O", 0.8435, 0.7124, 0.9645], ["O", 0.0863, 0.8409, 0.6775], ["O", 0.8674, 0.4257, 0.7209], ["B", 0.6853, 0.399, 0.7696], ["Si", 0.8407, 0.5086, 0.6344], ["Si", 0.0346, 0.2416, 0.7482], ["O", 0.4168, 0.0426, 0.8775], ["Si", 0.8912, 0.8961, 0.8838], ["O", 0.617, 0.0657, 0.9156], ["Si", 0.786, 0.3916, 0.6906], ["Si", 0.2065, 0.9361, 0.7654], ["O", 0.4957, 0.5153, 0.6224], ["Si", 0.7663, 0.5905, 0.891], ["B", 0.5166, 0.8062, 0.785]]}, "definitions": "The barrier for holes is the channel's valence edge less the insulator's, and that for electrons is the insulator's conduction edge less the channel's. By our own rule, the glass's valence edge passes over one filled level for every 20 anions, which in oxides usually puts it 0.2 to 0.7 eV under the highest, and with nitrogen can put it further. Its conduction edge passes over up to as many empty levels that are spread over fewer than ten atoms.", "run_times": ["r²SCAN and HSE06 on the channel's crystal (8 atoms): 8 s on 16 vCPUs (Intel Xeon).", "melt, quench and vibrations of the glass with PET-MAD, 6 runs (116 atoms): 1,017 to 2,958 s each on 4 vCPUs (AMD EPYC, Intel Xeon).", "r²SCAN relaxation of the glass in the DFT code, 6 runs (116 atoms): 87 to 425 s each on 16 vCPUs (AMD EPYC, Intel Xeon).", "levels of the glass in the DFT code, once with HSE06 and twice with dielectric-dependent PBE0, 6 runs (116 atoms): 215 to 599 s each on 16 vCPUs (AMD EPYC, Intel Xeon).", "melt and quench of the insulator on the channel with PET-MAD, 10 runs (296 atoms): 900 to 2,930 s each on 16 vCPUs (AMD EPYC, Intel Xeon).", "r²SCAN relaxation of the stack in the DFT code, 10 runs (392 atoms): 201 to 431 s each on 16 vCPUs (Intel Xeon)."]}